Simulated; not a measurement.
{"formula": "Tl2CuHgBr6", "space_group": "C2/m", "property": "refractive index and optical absorption", "method": {"name": "r²SCAN+rVV10 by independent particles, moved to HSE06's gap, without excitons, local fields, phonons or spin–orbit coupling", "program": "dft", "known_error": "We have no test on magnets, and in our tests on 54 other crystals with direct gaps over 1.2 eV, it missed the refractive index measured below the gap by 3% on average."}, "notes": ["The onsets share the error of HSE06's gap. In our tests on 44 magnetic insulators of 3d metals, HSE06 missed the measured gap, mostly an edge of absorption, by 0.7 eV on average, and was usually too wide.", "The remaining notes are on the crystal's structure and ground state.", "r²SCAN binds monovalent Cu in halides too weakly against divalent Cu and the metal, by 0.3 to 0.5 eV for each Cu atom in our tests against measurement. So it makes the real CuCl, CuBr and CuI unstable, and halides with less Cu too stable.", "Without a U, the gap in r²SCAN+rVV10 of a compound with moments on an open d shell can be several times too narrow.", "r²SCAN+rVV10 can choose the wrong magnetic order, or give one to a crystal that really has none."], "caution": "Some of these results are doubtful; see the notes after them.", "values": {"refractive_index_at_long_wavelengths": 2.24, "electronic_permittivity": 5.02, "refractive_index_at_589_nm": 1.85, "refractive_index_at_589_nm_by_polarisation": {"along b": 1.14, "at 20° from c": 2.05, "at 10° from a": 2.35}, "birefringence_at_long_wavelengths": 0.126, "birefringence_at_589_nm": 1.217, "abbe_number": null, "onset_of_direct_absorption_at_1_per_μm_eV": 1.91, "onset_above_band_gap_eV": 0.04, "onset_of_direct_absorption_at_10_per_μm_eV": 2.0, "direct_absorption_at_589_nm_per_μm": 12, "efficiency_of_an_ideal_solar_cell_0.5_μm_thick_by_direct_absorption_percent": 20.0}, "structure": {"cell": {"a": 12.045, "b": 7.21, "c": 8.158, "beta": 120.41}, "sites": [["Tl", "4i", 0.2799, 0, 0.7916], ["Cu", "2a", 0, 0, 0], ["Hg", "2d", 0, 0.5, 0.5], ["Br", "4i", 0.263, 0, 0.359], ["Br", "8j", 0.0505, 0.2369, 0.836]], "relaxed_in": "r²SCAN+rVV10", "starting_structure": "a calculated one from the Alexandria database"}, "ground_state": {"method": "r²SCAN+rVV10", "program": "dft", "energy_above_hull_meV_per_atom": 27, "magnetic_order": "antiferromagnetic"}, "notes_on_the_results": {"notes": ["Every transition is moved up by 1.07 eV, which makes the least direct gap 1.91 eV, as in HSE06. The band gap in HSE06 is 1.87 eV, and without phonons nothing is absorbed between the two.", "The transition across r²SCAN+rVV10's least direct gap is forbidden or nearly so: its Kane energy 2|p|²/m is under 0.01 eV. No transition at that point up to 3.0 eV higher has a mean Kane energy of 1 eV. But absorption is strong just above that gap, so the transition across the least direct gap doesn't describe the edge.", "Some polarisation reaches 1 per μm at 1.91 eV, and at 2.41 eV all of them do, a spread of 0.50 eV. The first polarisation lies along c and the last at 50° from a, 70° apart. In between, the strongest absorption falls back to 0.00 per μm, at 2.24 eV.", "Up to 9 eV, the mean ε₂, smoothed by 0.1 eV, has 5 peaks, of which the lowest in energy and the most prominent are 2.2 at 2.0 eV, 2.2 at 2.7 eV, 3.5 at 4.7 eV and 8.7 at 7.0 eV.", "Light of 589 nm lies above the direct gap, so the index there is the real part of a complex one, which we haven't tested and which can change fast with the wavelength. The mean index doesn't rise from 656 nm to 486, where it is 2.71 and 2.45, so it has no Abbe number.", "The mean indices, the absorption, its onsets and the efficiency are from n and k averaged over the three principal polarisations, whose permittivities are the eigenvalues of the complex tensor. The electronic permittivity is the mean of those eigenvalues in the static limit, and so needn't be the mean index squared. At 589 nm the three polarisations have indices of 1.14, 2.06 and 2.34, and coefficients 4πk/λ of 32, 3.6 and 0.46 per μm. The onsets that are given for single polarisations are for linear ones, which needn't be these. Where the polarisations differ much, a real film or powder can be far from their mean, depending on its grains' size and orientation. Strong transitions at lower photon energies push at least one polarisation's ε₁ near or below zero there. Local fields and those transitions' lifetimes would move and weaken that resonance, so the values at this wavelength are only rough.", "Sunlight (AM1.5G) offers 17.8 mA/cm² above the band gap of 1.87 eV, of which a film 500 nm thick on a mirror, with no reflection at its front, absorbs 13.9. With only the radiative loss of a perfect absorber with that gap, a film's efficiency would be 20.0%. That is as uncertain as the absorption near the edge.", "The shift exceeds the gap that it corrects, so the strength of the absorption near the edge is uncertain. Where that absorption is strong, the index is uncertain too, even at long wavelengths. In a magnet one shift for all transitions is crude, and those within an ion's own shell, which colour many such crystals, are missing. Its magnetic order, with its orbitals, has less symmetry than the given structure, and so adds to any difference between polarisations. Domains, or warmth, would average that part out. If p, d or f levels of Tl and Hg form a band edge, spin–orbit coupling mixes them, which can brighten a weak or forbidden transition, though not one that parity forbids, and can shrink the spread between polarisations."]}, "run_times": {"this_property": ["HSE06 single point with band energies (20 atoms, 18 k-points, bands at 10 k-points, spin-polarised): 71 s on 32 vCPUs (Intel Xeon).", "r²SCAN+rVV10 single point with independent-particle optics (20 atoms, 72 k-points, 214 bands, k·p interpolation between the k-points, spin-polarised): 2.5 min on 16 vCPUs (Intel Xeon).", "r²SCAN+rVV10 single point with independent-particle optics (20 atoms, 72 k-points, 1 k-point for the optics, 32 empty bands, spin-polarised): 83 s on 16 vCPUs (Intel Xeon).", "Together these used 1.7 vCPU-hours."]}}